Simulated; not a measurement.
{"formula": "Cr2TeO6", "space_group": "P4_2/mnm", "property": "quasiparticle band gap", "method": {"name": "G₀W₀ from r²SCAN, without phonons or spin–orbit coupling, but for the values that name the coupling", "program": "VASP 6.6.1", "known_error": "In our tests on 16 magnetic insulators of 3d metals, G₀W₀ from r²SCAN missed the measured gap, mostly an optical one, by 0.35 eV on average and by 1.1 at worst, and was usually too narrow."}, "notes": ["The d orbitals of Cr are filled as in the ground state, but neither r²SCAN nor G₀W₀ has a U.", "Excitations within a partly filled d shell can absorb light far below this gap.", "VASP gives the quasiparticle levels, in the ground state's magnetic order, and our own scripts extrapolate them in k-points and basis and interpolate them between k-points.", "The remaining notes are on the crystal's structure and ground state.", "r²SCAN+U can choose the wrong magnetic order, or give one to a crystal that really has none."], "caution": "Some of these results are doubtful; see the notes after them.", "structure": {"cell": {"a": 4.561, "c": 9.029}, "sites": [["Cr", "4e", 0, 0, 0.335], ["Te", "2a", 0, 0, 0], ["O", "4f", 0.3002, 0.3002, 0], ["O", "8j", 0.3075, 0.3075, 0.3367]], "relaxed_in": "r²SCAN+U (U = 1 eV on Cr)", "starting_structure": "a measured one from the Crystallography Open Database"}, "values": {"band_gap_eV": 3.03, "gap_type": "direct, or nearly so", "valence_top_at": "A", "conduction_bottom_at": "A", "least_direct_gap_eV": 3.03, "numerical_error_eV": 0.08, "band_gap_with_spin_orbit_eV": 3.03, "band_gap_in_r²SCAN_eV": 1.75, "quasiparticle_weight_at_valence_top": 0.72, "quasiparticle_weight_at_conduction_bottom": 0.77}, "ground_state": {"method": "r²SCAN+U", "program": "our DFT code", "energy_above_hull_meV_per_atom": 0, "band_gap_eV": 2.15, "band_gap_with_spin_orbit_eV": 2.16, "magnetic_order": "antiferromagnetic"}, "notes_on_the_results": {"notes": ["Other k-points, in another valley or along a flat band, lie so near an edge in energy that whether the gap is direct is too close to tell.", "By their charge within the atoms' spheres, the states at the top are 58% Cr d and 31% O p, and those at the bottom 31% Cr d, 26% O p and 23% Te s. At the k-points that were calculated, the lowest empty level with 35% or more of its charge in d orbitals lies 0.15 eV above the bottom. It has 40% in them, with most on Cr. In r²SCAN that margin is 0.09 eV. The bands are mixed, so counting d levels from another share moves G₀W₀'s margin, to 0.00 eV from 30% and 0.71 eV from 50%. In these runs r²SCAN's own gap is 1.75 eV. The electrons' permittivity ε∞, in the RPA on r²SCAN's orbitals, is 5.2 on the finest mesh. The quasiparticles' weights Z are 0.72 at the top and 0.77 at the bottom.", "Convergence: meshes of 4 and 16 k-points, with the screening and the empty bands cut off at 100 eV, put the two edge states 3.17 eV apart. Extrapolating the mesh changes that by 0.00 eV, and extrapolating the basis by −0.14 eV. These steps are numerical, and only their sum is G₀W₀'s gap. The basis's effect was found on a coarse mesh, with cutoffs of up to 320 eV, and carried to these states by a fit on their orbitals. The gap's numerical error is about ±0.08 eV, mostly from the basis.", "With spin–orbit coupling and the spins along c, the gap is 3.03 eV and the lowest empty d level lies 0.15 eV above the bottom. The shifts are those of like states in self-consistent r²SCAN+U, at the edges' k-points and others near them in energy. That run has a U of 4 eV, starts from the collinear filling of the d orbitals, and tries no other."]}, "run_times": {"this_property": ["Our DFT code, r²SCAN+U single point with band energies (18 atoms, 192 k-points, bands at 1 k-point, spin-polarised): 57 s on 4 vCPUs (Intel Xeon)."]}}